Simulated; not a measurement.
{"formula": "Rb2O", "space_group": "Fm-3m", "property": "relaxed structure and ground state", "method": {"name": "rev-vdW-DF2", "program": "VASP 6.6.1", "in_general": "The crystal is relaxed with density functional theory in VASP, a plane-wave PAW code, using rev-vdW-DF2, a nonlocal van der Waals functional, with spin. DFT starts from a learned potential's guess (PET-MAD or PET-OMat) where that lies near the starting structure, and from the starting structure too where the guess goes far. A few collinear magnetic orders are tried wherever a moment survives, and the relaxation keeps the starting symmetry unless such an order lowers it. All this is at 0 K, for perfectly ordered crystals, without zero-point energy, spin–orbit coupling or a Hubbard U. VASP gives the energies, forces and stresses, and our own optimiser moves the atoms and the cell, with the stress corrected for the finite cutoff."}, "values": {"volume_Å3_per_atom": 25.6, "density_g_per_cm3": 4.04, "formation_energy_eV_per_atom": -1.07, "band_gap_eV": 1.31, "least_direct_gap_eV": 1.97, "magnetic_order": "none"}, "structure": {"cell": {"a": 6.748}, "sites": [["Rb", "8c", 0.25, 0.25, 0.25], ["O", "4a", 0, 0, 0]], "relaxed_in": "rev-vdW-DF2", "starting_structure": "a measured one from the Crystallography Open Database", "before_relaxation": {"space_group": "Fm-3m", "cell": {"a": 6.74}, "sites": [["Rb", "8c", 0.25, 0.25, 0.25], ["O", "4a", 0, 0, 0]]}}, "measured": ["Measured at an unlisted temperature: a = 6.740 Å (Wyckoff, Crystal Structures, volume 1, 1963; COD 9009067). The relaxed volume is 0.4% larger."], "notes_on_the_results": {"notes": ["Relaxed Rb₂O: space group Fm-3m, 3 atoms in the primitive cell, 25.60 Å³ per atom, 4.04 g/cm³", "Neighbours: Rb has 4 O at 2.92 Å [RbO₄ tetrahedron]. O has 8 Rb at 2.92 Å [ORb₈ cube]. The shortest Rb–Rb distance is 3.37 Å.", "Formation energy: −1.070 eV per atom, from bcc Rb (space group Im-3m) and O₂ molecules.", "Magnetism: no moments survive from a start with parallel spins.", "Band gap (rev-vdW-DF2): 1.31 eV, indirect, from X to Γ. The least direct gap is 1.97 eV, at Γ."]}, "run_times": {"this_calculation": ["VASP, rev-vdW-DF2 single point, 2 runs (3 atoms): 15 s (4×4×4 k-mesh, spin-polarised, light settings) and 19 s (7×7×7 k-mesh) on 16 vCPUs (Intel Xeon).", "The learned potential PET-OMat, finite-difference Hessian to precondition DFT's relaxation (3 atoms): 9 s on 4 vCPUs (Intel Xeon).", "VASP, rev-vdW-DF2 relaxation (3 atoms, 4×4×4 k-mesh, 2 steps): 31 s on 16 vCPUs (AMD EPYC).", "VASP, rev-vdW-DF2 single point with band energies (3 atoms, 5×5×5 k-mesh, bands at 65 k-points): 27 s on 16 vCPUs (AMD EPYC).", "Together these used 25 vCPU-minutes."]}}